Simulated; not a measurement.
{"formula": "Pd12Au3Ge", "space_group": "P4/mmm", "property": "Bader charges", "method": {"name": "r²SCAN, with Bader's analysis of the density", "program": "our DFT code", "known_error": "In our tests on over 100 crystals, our DFT code's and VASP's mean charges of an element differed by 0.01 e in the median, and by about 0.3 e at most, in perchlorates, where our DFT code's match a calculation with all the electrons."}, "notes": ["Sites are numbered by element in the order of the structure's list, and are given only where an element's atoms differ by 0.05 e or more.", "A Bader charge is not an oxidation state: in a salt it's usually smaller, and in an alloy it also counts how the atoms share the space.", "Our own script averages the atoms' charges, and gives any maximum of the density on a bond between two like atoms of a non-metal or metalloid to those atoms.", "Electrons between the atoms, as in an electride, count as an atom's unless the density has a maximum there.", "The values leave out spin–orbit coupling."], "caution": "The crystal's structure or ground state is in some doubt; see the notes after the results.", "values": {"mean_charges_e": {"Pd": 0.0, "Au": -0.16, "Ge": 0.53}, "charges_of_unlike_sites_e": {"Pd1": 0.05, "Pd2": -0.09, "Pd3": 0.02, "Pd4": 0.05, "Pd5": -0.06}, "mean_basin_volumes_Å3": {"Pd": 15.0, "Au": 17.3, "Ge": 13.1}}, "structure": {"cell": {"a": 3.992, "c": 15.402}, "sites": [["Pd", "1a", 0, 0, 0], ["Pd", "1b", 0, 0, 0.5], ["Pd", "2g", 0, 0, 0.2543], ["Pd", "4i", 0, 0.5, 0.1272], ["Pd", "4i", 0, 0.5, 0.3832], ["Au", "1c", 0.5, 0.5, 0], ["Au", "2h", 0.5, 0.5, 0.2545], ["Ge", "1d", 0.5, 0.5, 0.5]], "relaxed_in": "r²SCAN", "starting_structure": "a calculated one from the Alexandria database"}, "ground_state": {"method": "r²SCAN", "program": "our DFT code", "energy_above_hull_meV_per_atom": 27, "magnetic_order": "ferromagnetic", "kind_of_order_is_decided_in_this_method": false}, "notes_on_the_results": {"notes": ["The remaining notes are on the crystal's structure and ground state.", "The magnetic order is undecided, since a rougher run with opposed spins, which are slight within the atomic spheres, ended near or below parallel spins and wasn't followed up. DFT often gives a metal weak moments that the real one lacks, so this one's may not be real."]}, "run_times": {"this_property": ["Our DFT code, r²SCAN single point with Bader charges (16 atoms, 864 k-points, spin-polarised): 1.7 min on 16 vCPUs (AMD EPYC)."]}}